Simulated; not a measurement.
{"formula": "Y6IrAs2", "space_group": "P-62m", "property": "a calculation that gave no result", "of": {"calculation": "a Mössbauer calculation", "settings": {"element": "Ir"}}, "method": {"name": "a Mössbauer calculation, for the crystal as relaxed in r²SCAN+rVV10", "program": "dft"}, "notes": ["The remaining notes are on the crystal's structure and ground state.", "r²SCAN+rVV10 can give a metal moments that are too large, or that the real one lacks, and can choose the wrong order."], "structure": {"cell": {"a": 7.932, "c": 4.097}, "sites": [["Y", "3f", 0.4067, 0, 0], ["Y", "3g", 0.751, 0, 0.5], ["Ir", "1a", 0, 0, 0], ["As", "2d", "1/3", "2/3", 0.5]], "relaxed_in": "r²SCAN+rVV10", "starting_structure": "a calculated one from the Alexandria database"}, "ground_state": {"method": "r²SCAN+rVV10", "program": "dft", "energy_above_hull_meV_per_atom": 83, "magnetic_order": "ferromagnetic"}, "notes_on_the_results": {"notes": ["The electrons settled in another state when they were calculated again."]}, "run_times": {"this_calculation": ["r²SCAN+rVV10 single point with electric field gradients, 3 runs (9 atoms, spin-polarised, 800 eV cutoff): from 5.7 min (1,024 k-points) to 10 min (2,420 k-points) on 16 vCPUs (AMD EPYC), summing to 22 min."]}}